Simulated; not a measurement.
{"formula": "BiAlTe3", "space_group": "P2_1/m", "property": "large polarons", "method": {"name": "r²SCAN+rVV10, by Fröhlich's model and Feynman's solution of it, from the band masses, the Born charges and the vibrations at Γ, with the response to a field in r²SCAN", "program": "dft", "known_error": "In our tests on six simple semiconductors and halides, the electrons' coupling lay within 20% of the value that follows from measurements in five (listed by Devreese, arXiv:cond-mat/0004497) and was half of it in CuCl (whose measured phonon we took from memory), and holes, edges of d or f bands and compounds of Pb, Bi or Po weren't tested."}, "notes": ["Spin–orbit coupling is left out. Where an edge is made of the levels of Bi or Te, other than s levels, it can change that carrier's mass severalfold, and the other values change with the mass.", "Masses are in electron masses, at the polar phonons' energy from each band edge, and α is the Fröhlich coupling. The model leaves out short-range forces, which can trap a carrier whatever its α.", "Here k is in the reciprocal vectors of the cell that is given.", "The remaining notes are on the crystal's structure and ground state.", "The ground state's two gaps alone don't show whether spin–orbit coupling has inverted the bands.", "Without spin–orbit coupling, the gap in r²SCAN+rVV10 of a compound of Pb, Bi or Po can be far wider than the real one, as it is in PbTe and Bi₂Te₃.", "With spin–orbit coupling a gap in r²SCAN+rVV10 is usually too narrow, unless the bands are inverted, so it needn't be nearer the real one than the gap without."], "caution": "Some of these results are doubtful; see the notes after them.", "structure": {"cell": {"a": 8.189, "b": 4.144, "c": 10.801, "beta": 91.36}, "sites": [["Bi", "2e", 0.2114, 0.25, 0.0672], ["Al", "2e", 0.4517, 0.25, 0.6162], ["Te", "2e", 0.0098, 0.25, 0.8193], ["Te", "2e", 0.5026, 0.25, 0.8487], ["Te", "2e", 0.7193, 0.25, 0.4773]], "relaxed_in": "r²SCAN+rVV10", "starting_structure": "a calculated one from the Alexandria database"}, "values": {"electron_frohlich_coupling": null, "electron_polaron_binding_meV": null, "electron_polaron_mass_m_e": null, "hole_frohlich_coupling": null, "hole_polaron_binding_meV": null, "hole_polaron_mass_m_e": null, "mean_longitudinal_polar_phonon_meV": null}, "ground_state": {"method": "r²SCAN+rVV10", "program": "dft", "energy_above_hull_meV_per_atom": 99, "magnetic_order": "none"}, "notes_on_the_results": {"notes": ["A polar vibration is so soft that the coupling depends on small errors in the forces. The lowest polar one lies at 23 cm⁻¹, and its kinetic energy is 63% Te, 27% Bi and 10% Al. Adding (2.5 meV)² to the square of each vibration's energy changes the coupling by more than our limit of 8%.", "ε∞ is 10.39 and ε₀ is 24.3, and 1/ε∞ − 1/ε₀, as a mean over directions, is 0.0493. The longitudinal polar modes that screen most lie between 3 and 39 meV. One mean stands for them only roughly. Of all this, only ε∞ counts as a value.", "Electrons, at a point near k = (0.01, 0, −0.21): the conductivity mass is 0.23, and α uses ⟨√m⟩² = 0.28. Summed over the polar modes, α is 0.94, and with a mean phonon of 12 meV the length √(ħ/2mω) is 33.8 Å. The polaron is bound by 11.4 meV, and its mass is 0.28. With the band's anisotropy, the coupling is taken to add to the polaron's mass as α = 1.25 would in a round band. By direction and band, the masses run from about 0.12 to 1.3 or more, so one mass stands for them only roughly. None of these numbers for the electrons counts as a value, since they rest on that soft vibration.", "Holes, at the zone-boundary point k = (0, 0, 0.5): the conductivity mass is 0.60, and α uses ⟨√m⟩² = 0.97. Summed over the polar modes, α is 1.88, and with a mean phonon of 11 meV the length √(ħ/2mω) is 18.6 Å. The polaron is bound by 22.0 meV, and its mass is 1.1. With the band's anisotropy, the coupling is taken to add to the polaron's mass as α = 2.81 would in a round band. By direction and band, the masses run from about 0.23 to 3.9 or more, so one mass stands for them only roughly. None of these numbers for the holes counts as a value, since they rest on that soft vibration.", "With so narrow a calculated gap, ε∞ and a light band's mass can be far off, and the polarons' values with them."]}, "run_times": {"this_property": ["r²SCAN+rVV10 finite-difference Γ-point phonons with their ground state, 2 runs (10 atoms): 4.8 min (120 k-points) and 14 min (400 k-points) on 16 vCPUs (Intel Xeon).", "r²SCAN DFPT permittivity and Born charges with their ground state (10 atoms, 120 k-points, further k-points of its own for the field's response): 99 s on 16 vCPUs (AMD EPYC).", "r²SCAN+rVV10 single point with band energies, 2 runs (10 atoms, 72 k-points): 20 s (bands at 105 k-points) and 33 s (bands at 197 k-points) on 16 vCPUs (Intel Xeon).", "r²SCAN+rVV10 single point with band energies (10 atoms, 72 k-points, bands at 1 k-point): 19 s on 4 vCPUs (Intel Xeon).", "Together these used 5.8 vCPU-hours."]}}